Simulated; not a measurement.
{"formula": "CsCdAsCl6", "space_group": "P312", "property": "refractive index and optical absorption", "method": {"name": "r²SCAN+rVV10 by independent particles, moved to HSE06's gap, without excitons, local fields, phonons or spin–orbit coupling", "program": "dft", "known_error": "In our tests on 54 crystals with direct gaps over 1.2 eV, it missed the refractive index measured below the gap by 3% on average, while Abbe numbers were about a quarter too high, and absorption near the edge was often only half the measured."}, "notes": ["The onsets rest on HSE06's gap, which is too narrow in such halides, and leave out excitons, which lower a real edge and so take back part of that error. In our tests on five, that gap lay from 1.5 eV under the measured edge of absorption to 0.3 above it.", "Coordinates of k are in the reciprocal axes of the conventional cell.", "The remaining notes are on the crystal's structure and ground state.", "The gap of a halide in r²SCAN+rVV10 is typically 25 to 35% too narrow, by our tests."], "caution": "Some of these results are doubtful; see the notes after them.", "values": {"refractive_index_at_long_wavelengths": 1.85, "electronic_permittivity": 3.43, "refractive_index_at_589_nm": 1.91, "refractive_index_at_589_nm_by_polarisation": {"across c": 1.92, "along c": 1.9}, "birefringence_at_long_wavelengths": 0.009, "birefringence_at_589_nm": 0.013, "abbe_number": 19, "onset_of_direct_absorption_at_1_per_μm_eV": 4.56, "onset_above_band_gap_eV": 0.07, "onset_of_direct_absorption_at_10_per_μm_eV": 4.58, "direct_absorption_at_589_nm_per_μm": 0, "efficiency_of_an_ideal_solar_cell_0.5_μm_thick_by_direct_absorption_percent": 0.0}, "structure": {"cell": {"a": 6.626, "c": 7.739}, "sites": [["Cs", "1a", 0, 0, 0], ["Cd", "1d", "1/3", "2/3", 0.5], ["As", "1f", "2/3", "1/3", 0.5], ["Cl", "6l", 0.3748, 0.0135, 0.6899]], "relaxed_in": "r²SCAN+rVV10", "starting_structure": "a calculated one from the Alexandria database"}, "ground_state": {"method": "r²SCAN+rVV10", "program": "dft", "energy_above_hull_meV_per_atom": 82, "magnetic_order": "none"}, "notes_on_the_results": {"notes": ["Every transition is moved up by 0.66 eV, which makes the least direct gap 4.56 eV, as in HSE06. The band gap in HSE06 is 4.49 eV, and without phonons nothing is absorbed between the two.", "The transition across r²SCAN+rVV10's least direct gap, at a point near k = (0.33, 0.33, 0.3), is allowed: its Kane energy 2|p|²/m is 1.07 eV, as a mean over polarisations (1.6 across c and 0.00 along c).", "The polarisations' onsets lie close together: their spread, from where one reaches 1 per μm to where all do, is 0.03 eV.", "Up to 12 eV, the mean ε₂, smoothed by 0.1 eV, has 5 peaks, of which the lowest in energy and the most prominent are 7.9 at 4.9 eV, 8.5 at 6.5 eV, 1.8 at 8.2 eV and 3.3 at 9.8 eV.", "Spin–orbit coupling, which is left out, narrows the least direct gap by 0.10 eV, and may move the onsets by as much."]}, "run_times": {"this_property": ["HSE06 single point with band energies (9 atoms, 3×3×3 k-mesh, bands at 5 k-points): 32 s on 16 vCPUs (Intel Xeon).", "r²SCAN+rVV10 single point with independent-particle optics (9 atoms, 81 k-points, 95 bands, k·p interpolation between the k-points): 68 s on 4 vCPUs (Intel Xeon).", "r²SCAN+rVV10 single point with independent-particle optics (9 atoms, 81 k-points, 1 k-point for the optics, 25 empty bands): 50 s on 4 vCPUs (Intel Xeon).", "Together these used 16 vCPU-minutes."]}}